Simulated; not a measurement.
{"material": "amorphous Zr₂Al₂O₇", "defect": "Ag in place of Al", "method": "These results are calculated by density functional theory, in the hybrid HSE06 unless a key names another functional. The film is modelled by 6 periodic cells, with no surface, which were chosen from 8 for a low energy and a wide gap. First the learned potential PET-MAD-S 1.6 quenched them from the melt at about 60 K/ps, with springs to keep hot anions from pairing. r²SCAN then aged each by keeping whichever of over 100 local disturbances lowered it, and r²SCAN+rVV10 relaxed it to zero stress. Plain r²SCAN then relaxed its atoms once more. Each site is a random Al atom of a cell. The film only relaxes about the defect, and isn't melted or annealed with it, so an impurity that was there during growth may be bonded otherwise. Our plane-wave PAW DFT code relaxed each charge at fixed volume and spin, first in r²SCAN (500 eV) from distorted starts and from the neighbouring charges' structures, and then in HSE06 (450 eV) from the best of those, at Γ. Spin–orbit coupling and zero-point motion are left out. Charged cells have Kumagai and Oba's correction, and vertical levels that of Gake et al., both in our own code, with the film's dielectric constants from perturbation theory in r²SCAN, at Γ in one to three of its cells.", "known_error": "In our tests, mostly on vacancies, H and main-group guests in oxides and nitrides, a site's thermodynamic level in HSE06 moved by 0.05 eV in VASP at the same structures (root mean square), by 0.2 in a cell four times as large, and by 0.2 with 60% more starts, which moved a mean of six sites by 0.1. Most hardly moved, and a few by 1 eV or more. Those starts moved HSE06's vertical levels by 0.4 eV, and formation energies in both HSE06 and r²SCAN by 0.2, apart from two sites in Si₃N₄. Where we compared them, HSE06's gaps of such cells lay from about 1.5 eV under measured ones (SiO₂ and AlN) to about 1 over (Nb₂O₅), so whether a level near an edge is in a real film's gap isn't settled.", "check_against_measurements": "In HSE06, eleven vertical levels in amorphous oxides were 0.9 eV from measured absorption, photoemission and detrapping energies (root mean square), which misses our bar of 0.6, though an absorption also has the attraction that these leave out. The error in a change was 1.2 eV, against 2.1 for predicting none. HSE06's thermodynamic levels in two silicate glasses failed against redox potentials in melts: under 80% of pairs were in order, and changes were worse than predicting none. A melt compensates each charge and these cells don't, and the errors follow the defect's charge, by about 1 eV for each unit.", "definitions": "A level is the Fermi level at which two relaxed charges are equal in energy, whatever barrier lies between them. A vertical level keeps the atoms of its first charge, and has no attraction between electron and hole. Each method's edges are its own highest filled and lowest empty levels of the same cell with nothing added. They can be tail states, and they and the film's own traps can lie on the miscoordinated atoms that a fast quench leaves. U is the level at which a charge gains an electron less that at which it loses one. It is given only at sites where every carrier is on or beside the defect, and the spin on the Ag changes in both steps with no bond between anions made or broken, so its mean needn't be the difference of the mean levels. A carrier counts as spread if under about half of it lies in a sphere of 15 atoms' volume. So small a cell can't hold a shallow, hydrogen-like state. A state with no unpaired electron is spin-restricted. Each method has its own state of each charge, which is the lowest that it found, except that one with a spread carrier has to be 0.7 eV lower to count, and one with a carrier trapped elsewhere 0.5 eV. Charges that weren't tried can be lower, as the film itself can trap further carriers. A bond is any contact within 0.45 Å of the covalent radii's sum that no third atom bridges at over 80°. Formation energies have the Fermi level at the method's own valence edge, and exchange atoms with fcc Ag and fcc Al. They leave out what the glass itself gained, where undoing the defect shows a gain. If the Ag held all the change, its formal valence would be the charge plus 3.", "charges_tried": ["+1", "0", "−1", "−2"], "sites": 6, "levels": [{"charges": "+1/0", "above_valence_edge_in_hse06_ev": {"mean": 1.14, "standard_deviation": 0.44, "sites": 6}, "below_conduction_edge_in_hse06_ev": {"mean": 4.13, "standard_deviation": 0.4, "sites": 6}, "above_valence_edge_by_site_in_hse06_ev": [1.34, 1.29, 1.1, 1.73, 0.4, 0.99], "above_valence_edge_where_all_carriers_are_on_or_beside_the_defect_in_hse06_ev": {"mean": 1.15, "standard_deviation": 0.49, "sites": 5}, "above_valence_edge_in_r2scan_ev": {"mean": 0.35, "standard_deviation": 0.38, "sites": 6}, "notes_on_hse06": ["At 3 of the 6 sites the spin changes on the atoms beside the Ag, and hardly on the Ag itself.", "At 1 of the 6 sites a carrier lies mainly on the film's atoms beyond the defect's first neighbours at charge +1, in a trap that the film has anyway or that the defect made."]}, {"charges": "0/−1", "above_valence_edge_in_hse06_ev": {"mean": 2.01, "standard_deviation": 0.4, "sites": 6}, "below_conduction_edge_in_hse06_ev": {"mean": 3.26, "standard_deviation": 0.27, "sites": 6}, "above_valence_edge_by_site_in_hse06_ev": [2.25, 1.93, 1.59, 2.14, 1.55, 2.59], "above_valence_edge_in_r2scan_ev": {"mean": 1.36, "standard_deviation": 0.4, "sites": 6}, "notes_on_hse06": ["At 1 of the 6 sites the spin changes on the atoms beside the Ag, and hardly on the Ag itself."]}, {"charges": "−1/−2", "above_valence_edge_in_hse06_ev": {"mean": 2.34, "standard_deviation": 0.52, "sites": 6}, "below_conduction_edge_in_hse06_ev": {"mean": 2.94, "standard_deviation": 0.51, "sites": 6}, "above_valence_edge_by_site_in_hse06_ev": [1.81, 2.42, 2.22, 2.21, 2.05, 3.32], "above_valence_edge_in_r2scan_ev": {"mean": 1.72, "standard_deviation": 0.46, "sites": 6}, "notes_on_hse06": ["At 1 of the 6 sites the spin changes on the atoms beside the Ag, and hardly on the Ag itself."]}, {"charges": "0/−2", "above_valence_edge_in_hse06_ev": {"mean": 2.17, "standard_deviation": 0.41, "sites": 6}, "below_conduction_edge_in_hse06_ev": {"mean": 3.1, "standard_deviation": 0.35, "sites": 6}, "above_valence_edge_by_site_in_hse06_ev": [2.03, 2.17, 1.9, 2.17, 1.8, 2.95], "above_valence_edge_in_r2scan_ev": {"mean": 1.54, "standard_deviation": 0.4, "sites": 6}}], "vertical_levels": [{"from_charge": "+1", "to_charge": "0", "above_valence_edge_in_hse06_ev": {"mean": 2.64, "standard_deviation": 0.66, "sites": 5}, "below_conduction_edge_in_hse06_ev": {"mean": 2.68, "standard_deviation": 0.69, "sites": 5}, "above_valence_edge_by_site_in_hse06_ev": [2.47, 2.56, null, 3.72, 1.91, 2.52], "notes_on_hse06": ["At 1 of the 6 sites there is no value, as a carrier lay away from the defect, the orbital nearest the gap wasn't the defect's, the changed state wasn't found on it, or a calculation failed. The mean leaves such sites out."]}, {"from_charge": "0", "to_charge": "+1", "above_valence_edge_in_hse06_ev": {"mean": 0.11, "standard_deviation": 0.23, "sites": 3}, "below_conduction_edge_in_hse06_ev": {"mean": 5.37, "standard_deviation": 0.19, "sites": 3}, "above_valence_edge_by_site_in_hse06_ev": [0.27, 0.21, null, null, null, -0.15], "notes_on_hse06": ["At 3 of the 6 sites there is no value, as a carrier lay away from the defect, the orbital nearest the gap wasn't the defect's, the changed state wasn't found on it, or a calculation failed. The mean leaves such sites out.", "At 1 of the 6 sites it lies within the valence band."]}, {"from_charge": "0", "to_charge": "−1", "above_valence_edge_in_hse06_ev": {"mean": 3.35, "standard_deviation": 0.44, "sites": 5}, "below_conduction_edge_in_hse06_ev": {"mean": 1.87, "standard_deviation": 0.39, "sites": 5}, "above_valence_edge_by_site_in_hse06_ev": [null, 3.12, 2.85, 3.68, 3.17, 3.91], "notes_on_hse06": ["At 1 of the 6 sites there is no value, as a carrier lay away from the defect, the orbital nearest the gap wasn't the defect's, the changed state wasn't found on it, or a calculation failed. The mean leaves such sites out."]}, {"from_charge": "−1", "to_charge": "0", "above_valence_edge_in_hse06_ev": {"mean": 0.61, "standard_deviation": 0.49, "sites": 5}, "below_conduction_edge_in_hse06_ev": {"mean": 4.61, "standard_deviation": 0.33, "sites": 5}, "above_valence_edge_by_site_in_hse06_ev": [null, 0.74, 0.47, 0.31, 0.13, 1.39], "notes_on_hse06": ["At 1 of the 6 sites there is no value, as a carrier lay away from the defect, the orbital nearest the gap wasn't the defect's, the changed state wasn't found on it, or a calculation failed. The mean leaves such sites out."]}, {"from_charge": "−1", "to_charge": "−2", "above_valence_edge_in_hse06_ev": {"mean": 3.76, "standard_deviation": 0.55, "sites": 6}, "below_conduction_edge_in_hse06_ev": {"mean": 1.51, "standard_deviation": 0.49, "sites": 6}, "above_valence_edge_by_site_in_hse06_ev": [3.72, 3.54, 3.62, 3.47, 3.36, 4.86]}, {"from_charge": "−2", "to_charge": "−1", "above_valence_edge_in_hse06_ev": {"mean": 0.96, "standard_deviation": 0.26, "sites": 6}, "below_conduction_edge_in_hse06_ev": {"mean": 4.32, "standard_deviation": 0.22, "sites": 6}, "above_valence_edge_by_site_in_hse06_ev": [0.82, 1.34, 0.7, 1.04, 0.71, 1.12]}], "u_by_charge_in_hse06_ev": {"0": {"mean": 0.64, "sites": 1}, "−1": {"mean": 0.48, "standard_deviation": 0.25, "sites": 5}}, "states_in_hse06": [{"charge": "+1", "sites_by_where_its_carriers_lie": {"on or beside the defect": 5, "some trapped elsewhere in the film": 1}, "sites_where_it_is_the_lowest_of_the_charges_tried_somewhere_in_the_gap": 6, "sites_by_unpaired_electrons": {"1": 6}, "sites_by_element_with_most_spin": {"O": 5, "Ag": 1}, "sites_with_a_new_bond_between_anions": {"O–O": 2}, "the_guests_spin_and_bonds_are_of": "the 5 of these sites with no carrier elsewhere", "spin_on_the_added_Ag_where_the_state_has_unpaired_electrons": {"mean": 0.11, "standard_deviation": 0.19, "sites": 5}, "bonds_of_the_added_Ag": {"O": {"mean_number": 4.0, "mean_length_angstrom": 2.09}}, "formation_energy_in_r2scan_ev": {"mean": 8.27, "standard_deviation": 0.48, "sites": 6}}, {"charge": "0", "sites_by_where_its_carriers_lie": {"on or beside the defect": 6}, "sites_where_it_is_the_lowest_of_the_charges_tried_somewhere_in_the_gap": 6, "sites_by_unpaired_electrons": {"0": 5, "2": 1}, "sites_by_element_with_most_spin": {"O": 1}, "sites_with_a_new_bond_between_anions": {"O–O": 1}, "spin_on_the_added_Ag_where_the_state_has_unpaired_electrons": {"mean": 0.55, "sites": 1}, "bonds_of_the_added_Ag": {"O": {"mean_number": 4.2, "mean_length_angstrom": 2.05}}, "formation_energy_in_r2scan_ev": {"mean": 8.62, "standard_deviation": 0.42, "sites": 6}}, {"charge": "−1", "sites_by_where_its_carriers_lie": {"on or beside the defect": 6}, "sites_where_it_is_the_lowest_of_the_charges_tried_somewhere_in_the_gap": 5, "sites_by_unpaired_electrons": {"1": 6}, "sites_by_element_with_most_spin": {"Ag": 4, "O": 2}, "spin_on_the_added_Ag_where_the_state_has_unpaired_electrons": {"mean": 0.4, "standard_deviation": 0.16, "sites": 6}, "bonds_of_the_added_Ag": {"O": {"mean_number": 4.3, "mean_length_angstrom": 2.17}}, "formation_energy_in_r2scan_ev": {"mean": 9.98, "standard_deviation": 0.71, "sites": 6}}, {"charge": "−2", "sites_by_where_its_carriers_lie": {"on or beside the defect": 6}, "sites_where_it_is_the_lowest_of_the_charges_tried_somewhere_in_the_gap": 6, "sites_by_unpaired_electrons": {"0": 6}, "bonds_of_the_added_Ag": {"O": {"mean_number": 3.8, "mean_length_angstrom": 2.28}}, "formation_energy_in_r2scan_ev": {"mean": 11.7, "standard_deviation": 0.95, "sites": 6}}], "film": {"cells": 6, "atoms_in_a_cell": {"Al": 20, "O": 70, "Zr": 20}, "atoms_of_all_its_cells_by_number_of_bonds_in_r2scan": {"Al": {"4": 47, "5": 56, "6": 17}, "O": {"2": 7, "3": 295, "4": 111, "5": 7}, "Zr": {"5": 6, "6": 38, "7": 58, "8": 18}}, "density_in_r2scan_rvv10_g_per_cm3": 4.6, "static_dielectric_constant_in_r2scan": 15.85, "electronic_dielectric_constant_in_r2scan": 3.96, "gap_in_hse06_ev": 5.27, "gap_in_r2scan_ev": 4.08, "cells_found_to_trap_one_hole_stably_with_nothing_added_in_hse06": "6 of 6", "level_of_that_hole_above_valence_edge_in_hse06_ev": {"mean": 0.92, "standard_deviation": 0.11, "sites": 6}, "cells_found_to_trap_one_electron_stably_with_nothing_added_in_hse06": "6 of 6", "level_of_that_electron_above_valence_edge_in_hse06_ev": {"mean": 4.69, "standard_deviation": 0.18, "sites": 6}}, "run_times": ["a batch of r²SCAN relaxations in our DFT code, 153 runs (110 atoms): 10 to 549 s each on 16 vCPUs (AMD EPYC, Intel Xeon).", "a batch of HSE06 relaxations in our DFT code, 41 runs (110 atoms): 37 to 1,698 s each on 16 vCPUs (AMD EPYC).", "a batch of HSE06 single points in our DFT code, 6 runs (110 atoms): 169 to 412 s each on 16 vCPUs (AMD EPYC)."]}